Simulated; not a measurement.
{"series": "Scattering at Cu(111), with roughness on the atoms' scale", "what_changes": "the roughness", "about": "These values are gathered from the members' own records, and the series may have further members that aren't given here. A pair of members is compared in the methods that have both. The methods disagree on it if two put it in opposite orders, each by more than any stated margin, and it's otherwise too close to tell if one is within that margin. Signs are counted likewise. A percentage is null where the mean size is within the margin. Agreement between methods doesn't show that they're right.", "quantities": [{"quantity": "drift_lost", "methods_and_checks": ["Plane-wave PAW DFT in the DFT code gave the probabilities with which the face reflects each Bloch state at the Fermi level of a half-infinite crystal into each other one. Boltzmann's equation then gave what that costs a current along the face, with the crystal's own band velocities and one mean free path for all states. Nothing is fitted. Structures were relaxed in r²SCAN (with rVV10 under a sheet), in cells about 1 nm wide, but for steps and ordered layers. A learned potential first relaxed any defects and roughness, and annealed or melted any cover that was laid at random, which may have ordered. All methods share those structures. Faces and their endings were chosen by their geometry, and not by their energies. drift_lost is 0 for a face that keeps every electron's velocity along it, and 1 for a diffuse one, and it passes 1 where electrons are turned back. One minus it is the specularity that gives a thick film the same resistivity under Fuchs' boundary condition on this crystal's own Fermi surface. That isn't the one that the free-electron formula would fit, nor the share that keeps its wavevector. The added resistivity times the thickness is for one such face on a film that is much thicker than the mean free path, and doesn't depend on that path. Both are means over the current's directions in the face, unless one is named. A point defect's cross-section is the rise in drift_lost over the flat bare face's, times the area for each defect. The atoms are frozen. Left out are roughness on scales beyond the cell, any conduction by surface states or by a covering layer itself, collisions while an electron lingers at the face, and a thin film's own quantised bands. This method missed its lab check. The main method differed from 14 measured rises in resistivity of thin single-crystal films, of 6 elemental metals, by a factor of 1.8 on average (all too low), with a guessed roughness or cover and the other face diffuse. In the one magnet it was over fourfold too low. It differed from 12 measured effects of covering or roughening a face by a factor of 2.0 on average, and on differences between one metal's covers did hardly better than predicting none. Nearly all of those measurements are from one laboratory. No compound has a firm check. Earlier calculations of scattering at faces missed too. For adsorbates in eight small cells, a cutoff of 570 eV, a thicker slab and a denser self-consistent mesh each moved drift_lost by at most 1.5%, four times the summed k-points by at most 3% (but one bare face's by 7%), and a deeper and finer relaxation by at most 6%. Cells 1.5 times as wide moved it by at most 3% for four rough faces and by +13% for an oxidised one, and raised four lone adsorbates' cross-sections by 0 to 23%. A smearing of 0.2 eV can itself change a face's reflections. Quantum wave packets, in tight-binding models fitted to DFT, were run on wide unrelaxed films 4 to 10 nm thick, with a lifetime of 15 fs. Their rise over the bulk's resistivity was the following multiple of this model's for the same finite film: 1.07 to 1.4 for rough Cu(111) and Cu(100), 1.4 to 1.6 for rough Rh(111), 1.6 to 2.4 for rough Mo(100), 0.8 to 0.9 for flat Cu(111), 1.2 to 1.3 for flat Rh(111), and 1.6 to 1.9 for flat Mo(100). On flat Cu(100) they gave a rise of 2 to 4%, where this model gives under 0.5%."], "members": [{"member": "flat and bare", "r²SCAN": 0.199, "PBEsol": 0.201, "LAK": 0.203}, {"member": "a quarter of a further layer, on random sites", "note": "A whole layer of the conductor is 2.06 Å thick.", "r²SCAN": 0.531, "PBEsol": 0.534, "LAK": 0.534}, {"member": "half of a further layer, on random sites", "note": "A whole layer of the conductor is 2.06 Å thick.", "r²SCAN": 0.564, "PBEsol": 0.563, "LAK": 0.568}, {"member": "three quarters of a further layer, on random sites", "note": "A whole layer of the conductor is 2.06 Å thick.", "r²SCAN": 0.496, "PBEsol": 0.494, "LAK": 0.507}, {"member": "about half of a further layer, on the sites nearest to one point", "note": "It has one in each 89 Å². A whole layer of the conductor is 2.06 Å thick.", "r²SCAN": 0.557, "PBEsol": 0.559, "LAK": 0.562}, {"member": "about one further layer's atoms, heaped two layers high about one point", "note": "It has one in each 89 Å². A whole layer of the conductor is 2.06 Å thick.", "r²SCAN": 0.82, "PBEsol": 0.821, "LAK": 0.82}, {"member": "half of a further layer, as a strip between two straight steps", "note": "A whole layer of the conductor is 2.06 Å thick. Its steps are about 13.1 Å apart.", "r²SCAN": 0.348, "PBEsol": 0.348, "LAK": 0.353}], "agreement": {"margin": 0.02, "all methods": {"on_each_member's_sign": {"agree": 7, "disagree": 0}, "on_each_pair's_order": {"agree": 20, "disagree": 0, "too_close_to_tell": 1}}, "PBEsol against r²SCAN": {"on_each_member's_sign": {"agree": 7, "disagree": 0}, "on_each_pair's_order": {"agree": 20, "disagree": 0, "too_close_to_tell": 1}, "mean_difference": 0.000714, "mean_absolute_difference_as_percent_of_the_mean_size": 0.3, "mean_absolute_difference_in_changes_between_members_as_percent_of_their_mean_size": 1.0}, "LAK against r²SCAN": {"on_each_member's_sign": {"agree": 7, "disagree": 0}, "on_each_pair's_order": {"agree": 20, "disagree": 0, "too_close_to_tell": 1}, "mean_difference": 0.00457, "mean_absolute_difference_as_percent_of_the_mean_size": 0.9, "mean_absolute_difference_in_changes_between_members_as_percent_of_their_mean_size": 1.6}}}]}